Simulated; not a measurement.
{"material": "amorphous AlTaO₄ on InP", "family": "amorphous insulators on silicon, germanium and other cubic channels", "design": {"channel": "InP", "host": "Ta", "guest": "Al", "share": 0.5, "nitrogen": 0}, "what": "one cell of amorphous AlTaO₄", "formula": "Al18Ta18O72", "method": "Quenched from the melt with the learned potential PET-MAD, which also gave the vibrations, and relaxed with its cell in r²SCAN (our DFT code). The gap with vibrations is from one snapshot, so its difference from the gap at rest is noisy. A gap is at Γ. It passes over one filled level for every 20 anions, and up to as many empty ones that are spread over fewer than ten atoms. The optical permittivity is from r²SCAN in VASP.", "check_against_measurements": {"summary": "This method failed its check, against internal photoemission from one group on 12 channels and photoemission from seven groups on silicon. Between channels, a change in the insulator's conduction edge over the channel's valence edge was 0.68 eV off (root mean square), where 0.5 was allowed and predicting no change gives 0.70. A change of insulator was 0.69 eV off for electrons, against 0.64, and 0.87 for holes, against 0.92. Without silica, both were about twice as far off as predicting no change. Against internal photoemission, the conduction edges of insulators other than silica lay 0.5 eV too low on silicon, on average, and 0.5 eV too high on germanium. Barriers for holes were 0.7 eV too high on average, and Al₂O₃'s and HfO₂'s on silicon 0.9 to 2.3 eV too high. Nine of the alloy channels weren't compared, SiGe among them. The channel's gap, which the barrier for electrons subtracts, is unchecked, as are the density, the permittivity and the bonds.", "properties": {}}, "caveats": ["By our own rule, a cell is partly crystallised if its cations' strongest Bragg peak is over half a perfect crystal's. Glassy ones have 0.15 to 0.4 of it, and some lie between.", "The hybrid's gaps of these glasses can miss those of real films by about 2 eV either way. Silica's is 9.9 eV against a measured 8.9 (Afanas'ev and Stesmans, 2000)."], "quench_ps": 13.8, "partly_crystallised": false, "density_g_cm3": 4.887, "optical_permittivity_zz": 2.973, "gap_ev": {"r2scan": 4.272, "hse06": 5.432, "dielectric_dependent_pbe0": 7.056, "dielectric_dependent_pbe0_with_vibrations": 7.119}, "cations": {"Al": {"anions_around": 4.167, "median_bond_angstrom": 1.773}, "Ta": {"anions_around": 5.167, "median_bond_angstrom": 1.913}}, "largest_force_left_ev_angstrom": 0.031, "structure_from_learned_potential": {"lattice_angstrom": [[11.909, 0.0, 0.0], [0.0, 11.909, 0.0], [0.0, 0.0, 11.909]], "sites_fractional": [["O", 0.1603, 0.6487, 0.4364], ["O", 0.5117, 0.321, 0.538], ["Al", 0.1261, 0.079, 0.6869], ["O", 0.4337, 0.7733, 0.7316], ["O", 0.2244, 0.8209, 0.8422], ["O", 0.8675, 0.347, 0.7494], ["O", 0.0555, 0.9504, 0.6659], ["O", 0.0465, 0.1705, 0.7807], ["O", 0.0782, 0.9703, 0.2247], ["Ta", 0.933, 0.9075, 0.5841], ["O", 0.2617, 0.9133, 0.049], ["Ta", 0.6056, 0.0757, 0.79], ["O", 0.5824, 0.7461, 0.5679], ["O", 0.5166, 0.5647, 0.6881], ["O", 0.0733, 0.3263, 0.6159], ["O", 0.261, 0.5405, 0.2865], ["O", 0.6894, 0.1518, 0.4555], ["O", 0.8402, 0.4372, 0.4992], ["Ta", 0.9191, 0.6727, 0.6988], ["O", 0.0532, 0.2049, 0.0305], ["O", 0.1164, 0.1869, 0.3556], ["O", 0.4419, 0.3799, 0.3096], ["Ta", 0.0258, 0.5867, 0.4668], ["Al", 0.8291, 0.6767, 0.257], ["Ta", 0.1993, 0.2211, 0.0708], ["Al", 0.413, 0.3902, 0.4544], ["O", 0.4661, 0.0968, 0.853], ["O", 0.2376, 0.1099, 0.1716], ["Ta", 0.9261, 0.9542, 0.2016], ["O", 0.9283, 0.6194, 0.3501], ["Ta", 0.6929, 0.5245, 0.0433], ["Ta", 0.3245, 0.7041, 0.8332], ["Ta", 0.3406, 0.437, 0.2072], ["Al", 0.8028, 0.429, 0.6375], ["Al", 0.9112, 0.4515, 0.1227], ["O", 0.856, 0.0507, 0.6021], ["O", 0.6663, 0.4195, 0.6891], ["O", 0.8841, 0.8056, 0.2085], ["O", 0.4034, 0.9646, 0.2363], ["Al", 0.6161, 0.266, 0.0403], ["O", 0.9133, 0.2295, 0.4393], ["O", 0.6029, 0.1858, 0.6676], ["Ta", 0.4188, 0.645, 0.5959], ["Al", 0.5589, 0.178, 0.5172], ["O", 0.6732, 0.5131, 0.8907], ["O", 0.9624, 0.7404, 0.5467], ["O", 0.836, 0.4099, 0.9984], ["Al", 0.651, 0.5703, 0.7557], ["Al", 0.4135, 0.9943, 0.3828], ["O", 0.0669, 0.4026, 0.8439], ["Al", 0.5799, 0.8015, 0.7137], ["O", 0.1486, 0.1303, 0.5517], ["O", 0.3694, 0.7504, 0.4706], ["Al", 0.552, 0.3321, 0.6831], ["O", 0.0505, 0.4261, 0.4187], ["O", 0.7966, 0.5761, 0.6847], ["O", 0.2567, 0.9877, 0.3827], ["O", 0.4095, 0.7069, 0.9632], ["Ta", 0.215, 0.9715, 0.9028], ["Ta", 0.2535, 0.9504, 0.2041], ["O", 0.2444, 0.038, 0.7624], ["O", 0.6914, 0.1607, 0.0999], ["O", 0.22, 0.7977, 0.2623], ["O", 0.4681, 0.2585, 0.0301], ["O", 0.2941, 0.6227, 0.6893], ["O", 0.6597, 0.7131, 0.7888], ["Ta", 0.0775, 0.5354, 0.9168], ["Al", 0.906, 0.3705, 0.3865], ["O", 0.7014, 0.0237, 0.8989], ["O", 0.6276, 0.3999, 0.1025], ["O", 0.4416, 0.323, 0.7798], ["O", 0.2224, 0.3392, 0.1745], ["O", 0.0658, 0.9966, 0.9214], ["Ta", 0.1336, 0.2876, 0.4757], ["O", 0.7048, 0.7137, 0.332], ["Al", 0.7988, 0.3158, 0.8852], ["Al", 0.0131, 0.3108, 0.7429], ["O", 0.6011, 0.6418, 0.0854], ["Al", 0.9971, 0.128, 0.9175], ["O", 0.4023, 0.5123, 0.0886], ["Al", 0.7744, 0.0931, 0.006], ["O", 0.2208, 0.5908, 0.9032], ["O", 0.997, 0.9816, 0.4465], ["O", 0.2639, 0.3207, 0.9532], ["O", 0.8365, 0.0388, 0.2978], ["Ta", 0.8329, 0.0977, 0.4489], ["O", 0.5391, 0.9063, 0.3959], ["O", 0.9834, 0.643, 0.8448], ["Ta", 0.3892, 0.2385, 0.9006], ["O", 0.8849, 0.0109, 0.0624], ["O", 0.7772, 0.8974, 0.4796], ["O", 0.4059, 0.534, 0.4852], ["O", 0.45, 0.1059, 0.4637], ["O", 0.6592, 0.2627, 0.8929], ["O", 0.5942, 0.9474, 0.7061], ["O", 0.8201, 0.5768, 0.1419], ["Al", 0.1295, 0.053, 0.4203], ["O", 0.8619, 0.1817, 0.9183], ["O", 0.8979, 0.3796, 0.2444], ["Al", 0.4558, 0.6522, 0.0936], ["O", 0.015, 0.5612, 0.6287], ["O", 0.2778, 0.3372, 0.4742], ["O", 0.0376, 0.5075, 0.064], ["Ta", 0.3012, 0.692, 0.34], ["O", 0.2765, 0.1183, 0.9586], ["O", 0.8692, 0.8226, 0.712], ["Ta", 0.6513, 0.814, 0.4398], ["O", 0.4165, 0.6916, 0.2314]]}, "structure_after_r2scan": {"lattice_angstrom": [[12.094, 0.058, 0.282], [0.058, 11.85, 0.099], [0.282, 0.099, 11.612]], "sites_fractional": [["O", 0.163, 0.6295, 0.431], ["O", 0.5121, 0.3213, 0.5281], ["Al", 0.122, 0.0787, 0.6984], ["O", 0.4285, 0.7662, 0.7229], ["O", 0.2214, 0.8224, 0.842], ["O", 0.8684, 0.3585, 0.7487], ["O", 0.0471, 0.9531, 0.6795], ["O", 0.0396, 0.1675, 0.7925], ["O", 0.0738, 0.951, 0.2099], ["Ta", 0.9321, 0.9114, 0.5939], ["O", 0.2744, 0.9074, 0.0493], ["Ta", 0.6074, 0.0729, 0.7867], ["O", 0.5854, 0.7419, 0.5681], ["O", 0.518, 0.5489, 0.6797], ["O", 0.0718, 0.3279, 0.6213], ["O", 0.2853, 0.5254, 0.2744], ["O", 0.6792, 0.138, 0.4468], ["O", 0.8593, 0.4544, 0.4928], ["Ta", 0.9144, 0.6724, 0.7017], ["O", 0.0496, 0.21, 0.0427], ["O", 0.1119, 0.1914, 0.3621], ["O", 0.4525, 0.3668, 0.297], ["Ta", 0.0228, 0.5814, 0.4602], ["Al", 0.8314, 0.6851, 0.2535], ["Ta", 0.1944, 0.2169, 0.076], ["Al", 0.4163, 0.391, 0.4423], ["O", 0.4772, 0.1004, 0.8704], ["O", 0.2244, 0.0997, 0.176], ["Ta", 0.9278, 0.9572, 0.1796], ["O", 0.9353, 0.633, 0.3418], ["Ta", 0.6993, 0.527, 0.0414], ["Ta", 0.3165, 0.7013, 0.8339], ["Ta", 0.3589, 0.4193, 0.1863], ["Al", 0.8108, 0.4359, 0.6327], ["Al", 0.9099, 0.4572, 0.1274], ["O", 0.8414, 0.0471, 0.6087], ["O", 0.6731, 0.4129, 0.6755], ["O", 0.8748, 0.8125, 0.1855], ["O", 0.3997, 0.962, 0.236], ["Al", 0.6075, 0.2703, 0.0575], ["O", 0.8947, 0.2271, 0.4466], ["O", 0.5964, 0.1844, 0.6624], ["Ta", 0.422, 0.6399, 0.5927], ["Al", 0.5504, 0.174, 0.5111], ["O", 0.6906, 0.4894, 0.8827], ["O", 0.965, 0.7466, 0.5498], ["O", 0.8421, 0.4249, 0.0003], ["Al", 0.6477, 0.5592, 0.7523], ["Al", 0.4074, 0.9911, 0.3845], ["O", 0.0638, 0.4003, 0.8515], ["Al", 0.573, 0.7927, 0.7175], ["O", 0.1503, 0.1316, 0.5596], ["O", 0.3701, 0.7474, 0.4703], ["Al", 0.5528, 0.3372, 0.6722], ["O", 0.0554, 0.4203, 0.4111], ["O", 0.7915, 0.5812, 0.6815], ["O", 0.2496, 0.9843, 0.3872], ["O", 0.4032, 0.7118, 0.9587], ["Ta", 0.2219, 0.9739, 0.9077], ["Ta", 0.2533, 0.9392, 0.2083], ["O", 0.2453, 0.0403, 0.761], ["O", 0.6786, 0.1573, 0.1102], ["O", 0.2274, 0.785, 0.2677], ["O", 0.4592, 0.2761, 0.0522], ["O", 0.297, 0.6136, 0.6883], ["O", 0.6395, 0.698, 0.7988], ["Ta", 0.0728, 0.5353, 0.9202], ["Al", 0.9144, 0.3638, 0.387], ["O", 0.7147, 0.0359, 0.8863], ["O", 0.6315, 0.407, 0.1123], ["O", 0.4494, 0.3262, 0.7827], ["O", 0.2285, 0.333, 0.1764], ["O", 0.0773, 0.0026, 0.939], ["Ta", 0.1416, 0.291, 0.4809], ["O", 0.706, 0.7186, 0.3297], ["Al", 0.7877, 0.3399, 0.886], ["Al", 0.0075, 0.309, 0.7538], ["O", 0.6063, 0.649, 0.0631], ["Al", 0.9844, 0.1267, 0.9396], ["O", 0.4178, 0.5127, 0.0717], ["Al", 0.7654, 0.1176, 0.9974], ["O", 0.2153, 0.5894, 0.9058], ["O", 0.9966, 0.9866, 0.4543], ["O", 0.2662, 0.3222, 0.953], ["O", 0.8501, 0.0382, 0.2916], ["Ta", 0.8233, 0.0904, 0.4488], ["O", 0.5367, 0.9091, 0.3968], ["O", 0.9769, 0.6409, 0.8483], ["Ta", 0.3966, 0.2445, 0.911], ["O", 0.8882, 0.0352, 0.0411], ["O", 0.7746, 0.9027, 0.4756], ["O", 0.409, 0.537, 0.4683], ["O", 0.4404, 0.1043, 0.4649], ["O", 0.6587, 0.2653, 0.9091], ["O", 0.5885, 0.9392, 0.7137], ["O", 0.8151, 0.5792, 0.1475], ["Al", 0.1272, 0.057, 0.4292], ["O", 0.8623, 0.2098, 0.9234], ["O", 0.8976, 0.3736, 0.2447], ["Al", 0.4622, 0.6535, 0.0829], ["O", 0.0099, 0.5605, 0.6266], ["O", 0.2842, 0.3392, 0.4756], ["O", 0.0364, 0.5153, 0.0741], ["Ta", 0.3115, 0.6755, 0.3404], ["O", 0.2834, 0.1213, 0.9616], ["O", 0.8588, 0.8207, 0.7203], ["Ta", 0.6513, 0.8203, 0.4381], ["O", 0.4256, 0.6904, 0.2259]]}, "run_times": ["r²SCAN and HSE06 on the channel's crystal in our DFT code (8 atoms): 28 s on 16 vCPUs (AMD EPYC).", "melt, quench and vibrations of the glass with PET-MAD, 6 runs (108 atoms): 1,697 to 1,790 s each on 4 vCPUs (AMD EPYC).", "r²SCAN relaxation of the glass in our DFT code, 6 runs (108 atoms): 125 to 575 s each on 16 vCPUs (AMD EPYC).", "levels of the glass in our DFT code, once with HSE06 and twice with dielectric-dependent PBE0, 6 runs (108 atoms): 189 to 618 s each on 16 vCPUs (AMD EPYC, Intel Xeon).", "melt and quench of the insulator on the channel with PET-MAD, 10 runs (250 atoms): 1,145 to 1,664 s each on 16 vCPUs (AMD EPYC).", "r²SCAN relaxation of the stack in our DFT code, 10 runs (250 atoms): 210 to 561 s each on 16 vCPUs (AMD EPYC, Intel Xeon)."]}